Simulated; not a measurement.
{"formula": "Mg3Al2Si3O12", "space_group": "Ia-3d", "property": "an insulator's quasiparticle gap, with spin–orbit coupling", "method": {"name": "G₀W₀ with spin–orbit coupling, starting from the crystal as relaxed in r²SCAN", "program": "dft", "run_in": "G₀W₀ from r²SCAN", "as_run": ["G₀W₀ from r²SCAN, by the DFT code, on the structure that r²SCAN relaxed in the DFT code, with the screening's full dependence on frequency and without phonons."], "in_general": "One step of many-body perturbation theory corrects the band edges, usually r²SCAN's. With elements beyond Ni, each then moves as spin–orbit coupling moves it in r²SCAN. Excitons and phonons are left out. On 23 heavy-atom crystals it missed measured gaps by 0.2 eV on average and 0.9 at worst, mostly too wide. Beyond those, CsF's was 0.8 too narrow. Copper's filled d levels make gaps about 1 eV too narrow, probably partly because our basis is incomplete. The DFT code calculates the quasiparticle levels, and r²SCAN's with and without the coupling. Our own scripts extrapolate the first in plane waves and k-points, interpolate them onto the crystal's denser bands, and add the coupling's effect.", "caveats": ["Leaving out phonons usually makes such a gap too wide, but G₀W₀ itself can fall short here, and the two errors then partly cancel: against measured gaps with the phonons' narrowing removed, G₀W₀ from r²SCAN was 0.3 eV too narrow in MgO and 0.9 in LiF.", "Those differ slightly, which adds to the error of any difference between the runs, and can by itself fail a check.", "No parameter was fitted to measurement, but r²SCAN is G₀W₀'s usual start here because it came nearest to measured gaps in tests, which may have included this crystal."]}, "notes": ["G₀W₀ from r²SCAN, by the DFT code, on the structure that r²SCAN relaxed in the DFT code, with the screening's full dependence on frequency and without phonons.", "Leaving out phonons usually makes such a gap too wide, but G₀W₀ itself can fall short here, and the two errors then partly cancel: against measured gaps with the phonons' narrowing removed, G₀W₀ from r²SCAN was 0.3 eV too narrow in MgO and 0.9 in LiF."], "structure": {"cell": {"a": 11.449}, "sites": [["Mg", "24c", 0.125, 0, 0.25], ["Al", "16a", 0, 0, 0], ["Si", "24d", 0.375, 0, 0.25], ["O", "96h", 0.033, 0.5506, 0.3467]], "relaxed_in": "r²SCAN", "starting_structure": "a measured one from the Crystallography Open Database"}, "values": {"band_gap_by_G₀W₀_in_eV": 8.65, "least_direct_gap_by_G₀W₀_in_eV": 8.7, "excess_of_the_least_direct_gap_over_the_band_gap_by_G₀W₀_in_eV": 0.06}, "notes_on_the_results": {"notes": ["Band gap by G₀W₀: 8.65 eV, indirect, from H to Γ. The least direct gap is 8.70 eV, at Γ. Other k-points, in another valley or along a flat band, lie so near an edge in energy that whether the gap is direct is too close to tell. Taken at face value, the valence band is 0.03 eV lower at a point near k = (0.5, 0.1, 0) than at H. Here k is in the reciprocal axes of the conventional cell. No atom is heavy enough for spin–orbit coupling to matter, so it wasn't calculated.", "In r²SCAN, G₀W₀'s two edge states lie 6.04 eV apart. With bare exact exchange in place of r²SCAN's exchange and correlation they would lie 15.9 eV apart, so screening takes back 7.3 eV. The quasiparticles' weights Z are 0.82 at the top and 0.87 at the bottom.", "Convergence: 8 k-points, with the screening and the empty bands cut off at 100 eV, give an unconverged 8.07 eV. Extrapolating the mesh, from 2 and 8 points, changes that by −0.01 eV. Extrapolating the basis, by runs with harder PAW files and cutoffs of up to 260 eV on a coarser mesh, and by a remainder that is fitted to higher cutoffs in small cells, changes it by +0.59 eV. The numerical error is about ±0.09 eV, mostly from the basis."], "on_the_method": {"caveats": ["The numerical error is about ±0.09 eV, mostly from the basis."], "uncertainty_of_the_calculation": {"band gap": "0.09 eV"}}}, "run_times": {"this_calculation": ["G₀W₀@r²SCAN quasiparticle energies with their ground state, 2 runs (80 atoms, 1,944 bands, 100 eV screening cutoff): 58 s (2 k-points) and 1.7 min (2×2×2 k-mesh) on 16 vCPUs (Intel Xeon).", "G₀W₀@r²SCAN quasiparticle energies with their ground state (80 atoms, 1 k-point, 1,944 bands, 100 eV screening cutoff): 36 s on 4 vCPUs (AMD EPYC).", "G₀W₀@r²SCAN quasiparticle energies with their ground state (80 atoms, 1 k-point, 2,105 bands, 105 eV screening cutoff): 3.8 min on 16 vCPUs (AMD EPYC).", "G₀W₀@r²SCAN quasiparticle energies with their ground state, 2 runs (80 atoms, 1 k-point): 5.2 min (3,883 bands, 165 eV screening cutoff) and 81 min (7,415 bands, 260 eV screening cutoff) on 60 vCPUs (AMD EPYC).", "Together these used 88 vCPU-hours."]}}